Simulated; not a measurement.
{"formula": "Sc2AuAs", "space_group": "Cmcm", "property": "plasma frequency and Fermi velocity", "method": {"name": "r²SCAN", "program": "The DFT code and BoltzTraP2 26.3.1", "known_error": "In our tests on 28 metals, its plasma frequencies missed the measured ones by 13% in the median and were mostly too high, most of all in the magnets Fe and FeSn, at 1.7 and 2.6 times the measured."}, "notes": ["BoltzTraP2 interpolated the bands from 1512 irreducible k-points. The sums over the Fermi surface are at 300 K, without spin–orbit coupling. The plasma frequency is Drude's, unscreened. All electrons are taken to have one mean free path λ, which isn't calculated. Correlations that make electrons heavier are left out."], "values": {"plasma_frequency_eV": 3.12, "rms_fermi_velocity_1e5_m_per_s": 4.5, "resistivity_times_mean_free_path_1e-16_ohm_m2": 26.1, "lowest_plasma_frequency_eV": 1.19, "highest_plasma_frequency_eV": 4.02, "resistivity_times_mean_free_path_along_best_axis_1e-16_ohm_m2": 15.6, "resistivity_times_mean_free_path_along_worst_axis_1e-16_ohm_m2": 109}, "structure": {"cell": {"a": 3.773, "b": 22.096, "c": 3.957}, "sites": [["Sc", "4c", 0, 0.071, 0.25], ["Sc", "4c", 0, 0.3135, 0.25], ["Au", "4c", 0, 0.4531, 0.25], ["As", "4c", 0, 0.1902, 0.25]], "relaxed_in": "r²SCAN", "starting_structure": "a calculated one from the Alexandria database"}, "ground_state": {"method": "r²SCAN", "program": "dft", "energy_above_hull_meV_per_atom": 63, "magnetic_order": "none"}, "notes_on_the_results": {"notes": ["The plasma frequency is 4.02 eV along a, 3.42 along c and 1.19 along b, with a root mean square of 3.12. On their own k-mesh, these sums have 0.38 states per eV and atom at the Fermi level.", "The resistivity times λ is 15.6 × 10⁻¹⁶ Ω m² along a, 24.0 along c and 109 along b, with a harmonic mean of 26.1."]}, "run_times": {"this_property": ["r²SCAN single point with band energies (8 atoms, 384 k-points, bands at 96 k-points): 27 s on 4 vCPUs (AMD EPYC).", "r²SCAN single point with band energies, 6 runs (8 atoms, 384 k-points): from 10 s (bands at 258 k-points) to 25 s (bands at 1,512 k-points) on 16 vCPUs (AMD EPYC), summing to 92 s.", "BoltzTraP2, band interpolation and Boltzmann transport, 4 runs (8 atoms, 7 bands): from 4 s (96 irreducible k-points) to 21 s (1,512 irreducible k-points) on 4 vCPUs (AMD EPYC), summing to 36 s.", "Together these used 29 vCPU-minutes."]}}